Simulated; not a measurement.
{"formula": "K3AuI", "space_group": "P2_1/m", "property": "plasma frequency and Fermi velocity", "method": {"name": "r²SCAN+rVV10", "program": "The DFT code and BoltzTraP2 26.3.1", "known_error": "In our tests on 28 metals, its plasma frequencies missed the measured ones by 13% in the median and were mostly too high, most of all in the magnets Fe and FeSn, at 1.7 and 2.6 times the measured."}, "notes": ["BoltzTraP2 interpolated the bands from 2882 irreducible k-points. The sums over the Fermi surface are at 300 K, without spin–orbit coupling. The plasma frequency is Drude's, unscreened. All electrons are taken to have one mean free path λ, which isn't calculated. Correlations that make electrons heavier are left out."], "values": {"plasma_frequency_eV": 1.79, "rms_fermi_velocity_1e5_m_per_s": 4.56, "resistivity_times_mean_free_path_1e-16_ohm_m2": 73.2, "lowest_plasma_frequency_eV": 0.81, "highest_plasma_frequency_eV": 2.3, "resistivity_times_mean_free_path_along_best_axis_1e-16_ohm_m2": 45.4, "resistivity_times_mean_free_path_along_worst_axis_1e-16_ohm_m2": 300}, "structure": {"cell": {"a": 9.599, "b": 4.64, "c": 9.392, "beta": 103.54}, "sites": [["K", "2e", 0.0745, 0.25, 0.228], ["K", "2e", 0.5758, 0.25, 0.8097], ["K", "2e", 0.7494, 0.25, 0.401], ["Au", "2e", 0.4192, 0.25, 0.4412], ["I", "2e", 0.2273, 0.25, 0.9162]], "relaxed_in": "r²SCAN+rVV10", "starting_structure": "a calculated one from the Alexandria database"}, "ground_state": {"method": "r²SCAN+rVV10", "program": "dft", "energy_above_hull_meV_per_atom": 66, "magnetic_order": "none"}, "notes_on_the_results": {"notes": ["The plasma frequency is 2.30 eV along b, 1.92 at 4° from the normal to the bc plane and 0.81 at 4° from c, with a root mean square of 1.79. On their own k-mesh, these sums have 0.24 states per eV and atom at the Fermi level.", "The resistivity times λ is 45.4 × 10⁻¹⁶ Ω m² along b, 63.9 at 6° from a and 300 at 6° from the normal to the ab plane, with a harmonic mean of 73.2."]}, "run_times": {"this_property": ["r²SCAN+rVV10 single point with band energies, 10 runs (10 atoms, 120 k-points): from 13 s (bands at 59 k-points) to 68 s (bands at 1,441 k-points) on 16 vCPUs, summing to 5.8 min.", "BoltzTraP2, band interpolation and Boltzmann transport, 5 runs (10 atoms, 3 bands): from 2 s (59 irreducible k-points) to 48 s (2,882 irreducible k-points) on 4 vCPUs (AMD EPYC), summing to 62 s.", "Together these used 98 vCPU-minutes."]}}